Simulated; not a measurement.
{"material": "amorphous SiO₂/largely crystalline HfO₂ with an oxide layer of 75% Ti and 25% Ta", "family": "dipole layers between amorphous silica and largely crystalline hafnia", "design": {"dopant": "Ti", "codopant": "Ta", "share": 25}, "added_cations_1e14_per_cm2": {"Ta": 1.81, "Ti": 5.44}, "method": "Learned potentials made this structure. NEP89 quenched the two films, and PET-MAD relaxed them, and then, with every mass set to 25 u, melted the middle of the stack at 5000 K, held it at 3200 K for 4.5 ps, cooled it to 1400 K in 9 ps and then to 100 K, and relaxed it. r²SCAN at 500 eV (PAW, Γ point, dipole correction) then relaxed it for up to 12 steps, towards 0.12 eV/Å. Atoms tagged 0 stayed where the potentials put them, and those tagged 2 moved as one body. The undoped stacks' and crystalline oxides' values were calculated beforehand in the DFT code, with the same PAW files. A threshold shift is the vacuum step of a blank, which is the same stack with a layer of HfO₂, less this stack's.", "check_against_measurements": "This method missed its check: for six elements, differences between mean shifts were 0.32 V off, where 0.25 was allowed and predicting no change gives 0.44. That supports a large change's direction, and not its size. The other quantities are unchecked. Measured with Ti alone, in other stacks: about +0.25 V for 1 nm of its oxide (Maeng et al., Applied Physics Letters 96, 082905, 2010).", "limits": "There is no silicon channel, gate metal or fixed charge, and the layer was put at the interface by hand. The potentials have no explicit long-range electrostatics. PET-MAD's energies favour large dipoles more than r²SCAN's do, so it probably exaggerates differences between layers. The slab's free faces can set its gap. The melt's height is fixed by an assumed volume for each oxide, which the added thickness mostly repeats.", "note": "This is one small glass. Its step scatters from glass to glass by 0.6 to 1.2 V, depending on the layer, so only the mean of many is a prediction. A state's shares are as the DFT code divides it among the atoms, and another division would give other shares.", "zero_of_the_shifts": "The blank only adds HfO₂ to HfO₂, which should shift nothing, yet its vacuum step lies 0.26 ± 0.05 V from that of the stack with no layer, for an unknown cause. So the zero of these shifts is unsure by about that much, and those from the blank were mostly more negative than the measured ones.", "threshold_shift_of_all_cells_V": {"mean": -0.002, "standard_error": 0.066, "cells": 128, "mean_from_the_stack_with_no_layer": 0.263}, "r2SCAN": {"vacuum_step_hafnia_less_silica_eV": -2.086, "slab_gap_eV": 3.144, "highest_filled_state_shares": {"O": 0.93, "Si": 0.02, "Hf": 0.02, "Ti": 0.03, "Ta": 0.0}, "lowest_empty_state_shares": {"O": 0.21, "Si": 0.0, "Hf": 0.03, "Ti": 0.75, "Ta": 0.02}, "threshold_shift_V": 0.493, "largest_force_left_eV_per_angstrom": 0.074, "dopants": {"Ta": {"effective_coordination_number": 4.51, "oxygen_bond_angstrom": 1.899, "share_of_its_oxygens_on_Si": 0.2, "share_of_its_oxygens_on_Hf": 0.5}, "Ti": {"effective_coordination_number": 4.17, "oxygen_bond_angstrom": 1.859, "share_of_its_oxygens_on_Si": 0.27, "share_of_its_oxygens_on_Hf": 0.45}}, "Si_O_Si_bridges": 43, "oxygens_on_one_Si": 10, "O_O_bonds": 0}, "structure_from_the_learned_potentials": {"cell_angstrom": [10.5, 10.5, 29.0], "elements": "O O O Si O O Si O O Si Si Si O O Si Si O Si O Si O Si Si Si O O Si O Si O O O Si Si O O Si O O Si O O Si O O O O O O O O O O Si O Si Si O O Si O O O O O O O O Si O O O O O O O Hf Hf Hf Hf Hf Hf O Hf O Hf O O O O Hf O Hf O O O Hf O O Hf O O O O O O Hf Hf O O O O Hf Hf O O O O O O O O O O Hf O O O O O Hf Hf Hf Hf O Hf O Hf O O O O O Hf O Ti O O O Ti O Ta Ti O O Ti O O O O O Ta O Ti O O O O Ti", "tags": "1001000010000011101111011111001000101000010000101111001100011000011101012112222121111112122211222211221111112121212121112122212122112222121212211111111111111111111111111", "positions_angstrom": [[1.235, 10.166, 12.901], [1.394, 6.51, 7.392], [8.62, 4.161, 5.135], [0.573, 6.223, 10.82], [8.257, 10.079, 8.674], [5.277, 7.773, 5.606], [3.845, 8.242, 6.174], [9.301, 0.424, 6.573], [4.907, 8.386, 10.117], [4.896, 7.31, 8.885], [1.675, 0.043, 8.76], [8.517, 4.153, 8.263], [9.757, 8.275, 7.306], [2.667, 0.768, 7.723], [8.494, 10.017, 10.335], [7.02, 2.207, 11.002], [5.728, 2.2, 11.976], [6.628, 7.547, 6.46], [4.393, 5.878, 9.414], [0.849, 0.421, 11.499], [4.08, 2.116, 9.948], [4.567, 8.188, 11.72], [4.367, 3.67, 6.177], [0.343, 8.691, 16.454], [10.007, 10.284, 10.844], [10.014, 5.088, 11.287], [8.425, 4.872, 11.117], [7.559, 6.056, 11.775], [2.022, 5.938, 6.009], [6.277, 7.185, 8.027], [8.082, 8.59, 11.026], [3.202, 4.806, 6.043], [3.911, 0.792, 6.713], [8.727, 9.536, 7.224], [6.539, 2.588, 9.484], [3.847, 7.892, 7.778], [7.502, 7.628, 12.222], [3.892, 2.138, 5.755], [4.679, 3.568, 7.767], [0.535, 7.675, 8.113], [0.061, 2.708, 6.303], [8.021, 3.364, 11.552], [7.195, 4.681, 5.805], [7.486, 8.92, 6.392], [1.434, 8.998, 8.356], [0.747, 5.16, 5.293], [1.504, 4.746, 13.342], [3.81, 9.864, 5.932], [0.062, 7.089, 9.553], [7.621, 0.719, 10.975], [5.974, 8.065, 12.468], [3.231, 2.181, 12.702], [7.202, 4.192, 7.343], [10.064, 4.243, 5.954], [7.872, 8.685, 15.943], [3.54, 5.557, 10.76], [5.148, 2.332, 8.695], [7.341, 6.294, 5.744], [0.371, 0.977, 8.559], [4.232, 2.619, 11.51], [1.995, 0.157, 10.35], [2.702, 7.331, 5.42], [9.688, 4.899, 7.406], [8.979, 2.593, 8.379], [5.714, 4.137, 5.327], [2.779, 7.24, 14.071], [1.959, 5.48, 10.428], [8.157, 4.997, 9.543], [9.943, 1.676, 7.428], [4.098, 4.231, 11.432], [5.21, 1.019, 7.708], [0.719, 7.182, 12.132], [10.015, 0.85, 23.865], [0.916, 8.309, 14.983], [3.066, 4.364, 20.252], [1.266, 3.243, 21.849], [3.019, 4.66, 22.331], [1.266, 1.998, 23.437], [8.272, 7.242, 23.44], [10.14, 0.384, 18.257], [6.518, 4.661, 22.33], [8.106, 8.815, 19.636], [1.444, 4.086, 18.21], [8.331, 3.233, 19.779], [10.071, 1.899, 19.758], [0.568, 2.932, 16.444], [3.0, 6.376, 16.779], [8.277, 8.492, 21.858], [1.415, 1.411, 17.812], [1.268, 5.771, 22.05], [10.019, 9.906, 22.343], [1.27, 8.492, 21.857], [1.496, 2.792, 19.748], [9.956, 4.5, 20.134], [10.022, 8.538, 23.82], [3.017, 8.54, 23.813], [8.267, 1.995, 23.435], [3.016, 3.293, 23.806], [5.143, 7.966, 15.385], [4.378, 3.321, 16.121], [10.016, 3.291, 23.811], [4.767, 0.522, 22.047], [10.092, 10.105, 16.402], [6.52, 4.346, 20.253], [6.389, 9.559, 20.318], [3.156, 7.202, 19.985], [3.034, 5.669, 18.65], [10.016, 5.576, 18.25], [4.769, 5.775, 22.042], [6.25, 0.242, 16.187], [6.515, 3.292, 23.801], [1.352, 9.132, 17.789], [3.016, 9.908, 22.34], [4.748, 8.438, 19.612], [3.022, 6.098, 23.859], [9.926, 7.394, 16.892], [8.27, 0.518, 22.051], [4.346, 9.358, 17.807], [5.126, 6.401, 18.854], [3.03, 9.654, 20.165], [3.017, 0.852, 23.862], [8.174, 10.394, 18.388], [1.265, 0.52, 22.052], [4.765, 3.248, 21.847], [6.517, 9.909, 22.339], [3.234, 1.864, 19.83], [6.519, 6.098, 23.858], [3.784, 6.773, 11.772], [8.273, 3.243, 21.849], [8.27, 5.771, 22.047], [7.268, 1.645, 17.134], [4.818, 3.045, 19.706], [4.766, 1.998, 23.431], [4.77, 7.244, 23.437], [10.018, 6.096, 23.863], [10.019, 4.658, 22.335], [10.115, 9.47, 19.979], [1.269, 7.243, 23.442], [0.733, 1.993, 11.936], [6.52, 8.54, 23.811], [4.556, 4.934, 14.943], [4.768, 8.497, 21.855], [6.515, 0.852, 23.86], [1.506, 8.391, 19.768], [9.267, 2.036, 17.225], [3.028, 0.147, 17.204], [2.838, 10.191, 15.45], [4.354, 4.067, 17.987], [6.592, 8.171, 18.309], [6.921, 6.034, 18.323], [8.145, 7.677, 13.688], [1.555, 2.902, 13.457], [3.952, 6.561, 15.28], [3.705, 9.257, 12.572], [2.439, 2.97, 15.334], [8.511, 7.032, 15.381], [6.612, 2.115, 18.985], [9.9, 6.109, 14.517], [6.299, 2.939, 16.086], [1.078, 6.598, 18.963], [4.077, 1.513, 17.12], [6.168, 8.953, 16.564], [8.11, 4.5, 18.261], [2.414, 9.248, 13.909], [0.12, 2.438, 14.565], [7.24, 6.215, 16.53], [8.455, 6.84, 19.171], [10.158, 4.626, 16.553], [0.949, 6.522, 13.804]]}, "structure_after_r2SCAN": {"cell_angstrom": [10.5, 10.5, 29.0], "elements": "O O O Si O O Si O O Si Si Si O O Si Si O Si O Si O Si Si Si O O Si O Si O O O Si Si O O Si O O Si O O Si O O O O O O O O O O Si O Si Si O O Si O O O O O O O O Si O O O O O O O Hf Hf Hf Hf Hf Hf O Hf O Hf O O O O Hf O Hf O O O Hf O O Hf O O O O O O Hf Hf O O O O Hf Hf O O O O O O O O O O Hf O O O O O Hf Hf Hf Hf O Hf O Hf O O O O O Hf O Ti O O O Ti O Ta Ti O O Ti O O O O O Ta O Ti O O O O Ti", "tags": "1001000010000011101111011111001000101000010000101111001100011000011101012112222121111112122211222211221111112121212121112122212122112222121212211111111111111111111111111", "positions_angstrom": [[1.256, 10.193, 12.875], [1.394, 6.51, 7.392], [8.62, 4.161, 5.135], [0.614, 6.177, 10.759], [8.257, 10.079, 8.674], [5.277, 7.773, 5.606], [3.845, 8.242, 6.174], [9.301, 0.424, 6.573], [4.916, 8.39, 10.102], [4.896, 7.31, 8.885], [1.675, 0.043, 8.76], [8.517, 4.153, 8.263], [9.757, 8.275, 7.306], [2.667, 0.768, 7.723], [8.489, 10.0, 10.319], [7.046, 2.191, 10.99], [5.758, 2.207, 11.971], [6.628, 7.547, 6.46], [4.436, 5.861, 9.4], [0.845, 0.413, 11.464], [4.087, 2.084, 9.934], [4.591, 8.136, 11.687], [4.367, 3.67, 6.177], [0.476, 8.665, 16.33], [10.0, 10.258, 10.844], [10.072, 5.038, 11.253], [8.479, 4.83, 11.111], [7.641, 6.007, 11.807], [2.022, 5.938, 6.009], [6.277, 7.185, 8.027], [8.063, 8.557, 10.954], [3.202, 4.806, 6.043], [3.911, 0.792, 6.713], [8.727, 9.536, 7.224], [6.541, 2.591, 9.486], [3.847, 7.892, 7.778], [7.537, 7.594, 12.161], [3.892, 2.138, 5.755], [4.679, 3.568, 7.767], [0.535, 7.675, 8.113], [0.061, 2.708, 6.303], [8.076, 3.321, 11.54], [7.195, 4.681, 5.805], [7.486, 8.92, 6.392], [1.434, 8.998, 8.356], [0.747, 5.16, 5.293], [1.61, 4.715, 13.248], [3.81, 9.864, 5.932], [0.055, 7.065, 9.536], [7.618, 0.694, 10.973], [5.992, 7.941, 12.432], [3.274, 2.082, 12.65], [7.202, 4.192, 7.343], [10.064, 4.243, 5.954], [8.069, 8.666, 15.875], [3.552, 5.518, 10.713], [5.148, 2.332, 8.695], [7.341, 6.294, 5.744], [0.371, 0.977, 8.559], [4.264, 2.588, 11.481], [2.003, 0.132, 10.343], [2.702, 7.331, 5.42], [9.688, 4.899, 7.406], [8.979, 2.593, 8.379], [5.714, 4.137, 5.327], [2.866, 7.231, 14.006], [1.985, 5.433, 10.333], [8.168, 4.987, 9.551], [9.943, 1.676, 7.428], [4.088, 4.195, 11.414], [5.21, 1.019, 7.708], [0.82, 7.148, 12.056], [10.248, 0.762, 23.676], [0.968, 8.268, 14.84], [3.307, 4.274, 20.07], [1.498, 3.155, 21.66], [3.251, 4.572, 22.141], [1.498, 1.91, 23.248], [8.504, 7.154, 23.251], [10.327, 0.334, 18.157], [6.75, 4.574, 22.14], [8.304, 8.738, 19.455], [1.694, 3.998, 18.06], [8.582, 3.156, 19.57], [10.312, 1.826, 19.651], [0.77, 2.878, 16.338], [3.213, 6.332, 16.626], [8.51, 8.404, 21.668], [1.625, 1.338, 17.709], [1.5, 5.683, 21.86], [10.251, 9.819, 22.154], [1.502, 8.404, 21.668], [1.764, 2.697, 19.575], [10.159, 4.44, 19.946], [10.254, 8.451, 23.63], [3.25, 8.453, 23.624], [8.5, 1.908, 23.246], [3.248, 3.205, 23.616], [5.334, 7.909, 15.239], [4.583, 3.275, 15.911], [10.249, 3.204, 23.621], [4.999, 0.434, 21.857], [10.277, 10.107, 16.281], [6.759, 4.28, 20.061], [6.603, 9.497, 20.139], [3.366, 7.131, 19.802], [3.233, 5.589, 18.472], [10.2, 5.553, 18.078], [5.002, 5.687, 21.853], [6.422, 0.19, 16.02], [6.747, 3.204, 23.612], [1.531, 9.05, 17.626], [3.248, 9.821, 22.15], [4.96, 8.356, 19.446], [3.255, 6.01, 23.669], [10.076, 7.364, 16.786], [8.502, 0.431, 21.862], [4.555, 9.314, 17.652], [5.326, 6.303, 18.722], [3.243, 9.578, 19.977], [3.249, 0.764, 23.672], [8.369, 10.322, 18.231], [1.497, 0.432, 21.863], [4.997, 3.161, 21.657], [6.749, 9.822, 22.149], [3.511, 1.782, 19.614], [6.751, 6.011, 23.668], [3.769, 6.745, 11.72], [8.505, 3.155, 21.66], [8.502, 5.684, 21.857], [7.471, 1.593, 16.927], [5.064, 2.994, 19.508], [4.998, 1.91, 23.242], [5.003, 7.157, 23.247], [10.25, 6.009, 23.673], [10.251, 4.57, 22.145], [10.323, 9.392, 19.822], [1.501, 7.156, 23.252], [0.753, 1.999, 11.848], [6.752, 8.453, 23.621], [4.698, 4.886, 14.736], [5.001, 8.409, 21.665], [6.747, 0.764, 23.67], [1.72, 8.308, 19.589], [9.459, 2.03, 17.183], [3.217, 0.105, 17.09], [2.933, 10.134, 15.357], [4.572, 3.997, 17.778], [6.762, 8.094, 18.161], [7.104, 5.944, 18.164], [8.252, 7.755, 13.582], [1.625, 2.863, 13.358], [4.122, 6.52, 15.102], [3.758, 9.241, 12.515], [2.576, 2.96, 15.213], [8.629, 7.023, 15.226], [6.823, 2.065, 18.771], [9.976, 6.077, 14.38], [6.507, 2.894, 15.89], [1.286, 6.514, 18.808], [4.259, 1.458, 16.881], [6.334, 8.907, 16.428], [8.326, 4.439, 18.066], [2.457, 9.237, 13.823], [0.232, 2.364, 14.496], [7.388, 6.165, 16.372], [8.629, 6.764, 19.01], [10.429, 4.605, 16.393], [1.059, 6.465, 13.709]]}, "run_times": ["melt and quench of 2 cells with the learned potential PET-MAD, 64 runs (169 atoms): 2,321 to 8,262 s each on 4 vCPUs (AMD EPYC, Intel Xeon).", "r²SCAN relaxation, 128 runs (169 atoms): 108 to 1,834 s each on 16 vCPUs (AMD EPYC, Intel Xeon).", "HSE06 single point, 4 runs (169 atoms): 456 to 996 s each on 16 vCPUs (AMD EPYC, Intel Xeon)."]}